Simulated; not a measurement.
{"property": "core-level binding energies and their shifts (XPS)", "surface": "bare GaN(10-10)", "species": "Si2Cl6 (hexachlorodisilane), after a reaction on the surface. It is split into Cl4Si2 (bonded to the surface's Ga and N) and 2 × Cl (bonded to the surface's Ga). Within the adsorbate 2 Si–Cl bonds opened.", "structure_from": "r²SCAN+rVV10 in our DFT code relaxed it, after a search with a learned potential. That search was for the whole adsorbate and met this product on the way, so other products may lie lower, and the barrier to it wasn't calculated. In that functional it lies at -5.22 eV from the clean slab and the free adsorbate.", "series": ["Core levels of the products of the adsorption of Si2Cl6 on the bare nonpolar faces of hexagonal semiconductors, changing the compound"], "slab": "The slab was cut from the bulk crystal, with 4 bilayers and a bare, relaxed back. The lowest 2 are held. Here its cell has 48 Ga, 48 N, 2 Si and 6 Cl in all, on 0.99 nm², which makes 1.01 of the added species per nm².", "definition": "A binding energy is the energy that takes one electron out of that atom's core shell, with the other electrons relaxed and the nuclei held, as in the main line of an X-ray photoelectron spectrum (XPS). It counts from the clean face's vacuum level, with the substrate's own lines held where they are on the clean face, as spectra are aligned in practice. A measured spectrum counts from the sample's Fermi level, and so lies several eV lower, so it's the distances between the lines here, the substrate's included, that compare with one. A shift is this line less the other, so that a positive one is a higher binding energy. Its initial-state part is the change in the depth of the shell's Kohn–Sham level without a hole, and its final-state part is the rest, which is negative where the hole is better screened. Satellites, multiplets and vibrations are left out.", "method": "Plane-wave PAW DFT in VASP 6.6.1, in r²SCAN, HSE06 and PBEsol, all on that one structure, with a cutoff of 450 eV, real-space projectors, Gaussian smearing of 0.05 eV, the Γ point, and the Coulomb kernel cut off across the vacuum. The PAW files are Ga_d, N_GW, Si_GW and Cl_GW. Each energy is the difference of two self-consistent total energies, with and without the hole (ΔSCF). The hole is spherical and has no spin, and the rest of the core is frozen. The runs have no spin. The electron leaves the slab. Our own classical correction turns the thin slab, with a hole in every cell, into a thick solid with one hole. It treats the hole as a charge in a layered dielectric (after Komsa and Pasquarello, Phys. Rev. Lett. 110, 095505, 2013), whose permittivity is the slab's own answer to a field in r²SCAN. With a hole the bands' fillings are held, with few or no empty bands, so VASP's warnings of too few bands and of their order are expected. The energy is minimised until a step gains under 3 meV, or for at most 16 steps (twice, if those still gain over 30), in PBEsol from the ground state's orbitals, and then in each other functional from the last one's. That aims at the state which grows out of the ground state, though where the hole pulls an empty level down, electrons can drift into it. Charges are Bader's, from critic2, and count the hole's own. They're only a rough guide to a shift, since a hole makes its atom's basin swell, and the border between two atoms of one element moves easily. So a species' gain of Bader electrons overstates what the hole draws from the slab, most of all where its atom is bonded to the surface. A bond here is a distance within about 0.4 Å of the sum of two covalent radii.", "scale": "The calculation gives only differences, so each functional is made to match one measured line of each element, which no shift depends on: Si 2p3/2 at 107.1 eV in SiH4 gas (our estimate from the 107.3 eV that Ozaki et al., 2016 give for Si 2p, which we take for the doublet's centre); Cl 2p3/2 at 207.39 eV in HCl gas (as given by Beach, 1985); Ga 2p3/2 at 1116.4 eV from the Fermi level in gallium (as given by the X-Ray Data Booklet), with HSE06 made to match r²SCAN on GaMe3 gas instead; N 1s at 405.52 eV in NH3 gas (as given by Jana and Herbert, 2023). ", "known_errors": "Our lab check was on OH, water and small molecules on oxides, half of them on TiO₂. r²SCAN missed 14 measured shifts between two lines of one element in one sample by 0.30 eV on average, or 11% of their mean size (HSE06 by 0.31 eV and PBEsol by 0.29 eV), and by 1.1 at most, and had the right sign in 14 of the 14 of 0.2 eV or more. It missed 4 distances between lines of unlike elements by 0.34 eV on average, or 0.16% (HSE06 by 0.26 eV and PBEsol by 0.53 eV), and by 0.5 at most. That met our own marks. It had no case like this one, with such a species on this sort of substrate, so these values' errors may be larger. The scale of Ga is set in a metallic crystal, and carries over to other materials less well. On such scales r²SCAN's binding energies of gases were off from measurements by -0.1 to +0.1 eV for Sn, -1.2 to -0.3 eV for Ti, -1.1 to -0.3 eV for Cr, +0.3 to +0.4 eV for Fe and +0.2 to +0.9 eV for Co (at most 0.3%), and no other element was tested. A distance between such a line and another element's has that error too, and shifts between like compounds should be surer. On the molecules by which we chose the PAW files, r²SCAN's shifts differed on average from those of all-electron PySCF, whose whole core relaxes, by 0.18 eV for Si (7%; 6 molecules; 0.11 eV in the final-state part alone), 0.09 eV for Cl (3%; 7 molecules; 0.03 eV in the final-state part alone), 0.04 eV for Ga (2%; 4 molecules; 0.29 eV in the final-state part alone) and 0.04 eV for N (1%; 8 molecules; 0.02 eV in the final-state part alone). In tests on a few insulators and semiconductors, a line moved by 0.03 eV on average and 0.16 at most with the holes twice as far apart, at the same coverage (21 holes, in PBEsol); by 0.03 eV on average and 0.10 at most with a thicker slab (9 holes, in PBEsol); by 0.01 eV on average and 0.08 at most with a finer k-mesh (15 holes, in PBEsol); by 0.03 eV on average and 0.13 at most with a cutoff of 600 eV and exact projectors (9 holes, in r²SCAN). Between our thin slabs of one compound, the distance of the substrate's own lines from each other varies by up to about 0.4 eV (0.7 in SrTiO₃). No shift of a surface species from a free molecule was checked against measurements, and such a one also has the error of the face's vacuum level. The lines are for this coverage, and include the field of the species in the other cells. In three PBEsol tests outside metals, a quarter of the coverage moved a line by 0.14 to 0.37 eV, or 14 to 27% of the species' change to the vacuum level. A line also depends on its structure: bonds 0.02 Å shorter moved one molecule's Hf 4f by 0.22 eV.", "substrate": {"about": "Its own lines are of a hole on one atom near the clean slab's middle, which is only 5 Å under its outermost atoms, moved by their initial-state shifts to the mean of that element's atoms there.", "binding_energy_eV": {"Ga 2p3/2": {"r²SCAN": 1121.56, "HSE06": 1121.52, "PBEsol": 1121.49}, "N 1s": {"r²SCAN": 401.79, "HSE06": 401.79, "PBEsol": 402.08}}, "electronic_permittivity_in_the_slab's_middle_in_r²SCAN": 5.9, "change_of_the_vacuum_level_from_the_clean_face's_in_r²SCAN_eV": 0.26}, "lines": [{"line": "Si 2p3/2", "atom": "Si1", "which_is": "Si in Cl4Si2, bonded to 2 Cl and Si, and to N of the surface", "atoms_like_it_with_itself": 2, "bond_lengths_ang": {"Cl": [2.02, 2.14], "Si": [2.37], "surface N": [1.73]}, "height_over_the_clean_face's_outermost_heavy_atom_ang": 1.8, "binding_energy_eV": {"r²SCAN": 107.48, "HSE06": 107.55, "PBEsol": 107.39}, "shifts": [{"from": "free Si2Cl6's Si bonded to 3 Cl and Si", "eV": {"r²SCAN": -1.7, "HSE06": -1.75, "PBEsol": -1.66}, "initial-state_part_in_r²SCAN_eV": -0.27, "final-state_part_in_r²SCAN_eV": -1.43}], "in_r²SCAN": {"bader_charge_without_and_with_the_hole_e": [2.18, 1.48], "species'_gain_of_bader_electrons_with_the_hole": 0.46, "correction_for_the_hole's_images_already_included_eV": 3.46}}, {"line": "Cl 2p3/2", "atom": "Cl2", "which_is": "Cl, bonded to 2 Ga of the surface", "atoms_like_it_with_itself": 1, "bond_lengths_ang": {"surface Ga": [2.43, 2.53]}, "height_over_the_clean_face's_outermost_heavy_atom_ang": 1.8, "binding_energy_eV": {"r²SCAN": 203.98, "HSE06": 203.93, "PBEsol": 204.03}, "shifts": [{"from": "free Si2Cl6's Cl bonded to Si", "eV": {"r²SCAN": -2.48, "HSE06": -2.53, "PBEsol": -2.39}, "initial-state_part_in_r²SCAN_eV": -0.44, "final-state_part_in_r²SCAN_eV": -2.04}], "in_r²SCAN": {"bader_charge_without_and_with_the_hole_e": [-0.6, 0.02], "species'_gain_of_bader_electrons_with_the_hole": 0.28, "correction_for_the_hole's_images_already_included_eV": 3.37}}, {"line": "Cl 2p3/2", "atom": "Cl3", "which_is": "Cl in Cl4Si2, bonded to Si, and to Ga of the surface", "atoms_like_it_with_itself": 2, "bond_lengths_ang": {"Si": [2.13], "surface Ga": [2.46]}, "height_over_the_clean_face's_outermost_heavy_atom_ang": 2.1, "binding_energy_eV": {"r²SCAN": 205.29, "HSE06": 205.24, "PBEsol": 205.26}, "shifts": [{"from": "free Si2Cl6's Cl bonded to Si", "eV": {"r²SCAN": -1.16, "HSE06": -1.23, "PBEsol": -1.16}, "initial-state_part_in_r²SCAN_eV": 0.5, "final-state_part_in_r²SCAN_eV": -1.66}], "in_r²SCAN": {"bader_charge_without_and_with_the_hole_e": [-0.7, -0.03], "species'_gain_of_bader_electrons_with_the_hole": 0.24, "range_of_the_like_atoms'_initial-state_shifts_from_this_one_eV": [0.0, 0.1], "correction_for_the_hole's_images_already_included_eV": 3.46}}, {"line": "Cl 2p3/2", "atom": "Cl4", "which_is": "Cl, bonded to Ga of the surface", "atoms_like_it_with_itself": 1, "bond_lengths_ang": {"surface Ga": [2.19]}, "height_over_the_clean_face's_outermost_heavy_atom_ang": 2.1, "binding_energy_eV": {"r²SCAN": 202.8, "HSE06": 202.69, "PBEsol": 202.89}, "shifts": [{"from": "free Si2Cl6's Cl bonded to Si", "eV": {"r²SCAN": -3.65, "HSE06": -3.77, "PBEsol": -3.53}, "initial-state_part_in_r²SCAN_eV": -2.15, "final-state_part_in_r²SCAN_eV": -1.5}], "in_r²SCAN": {"bader_charge_without_and_with_the_hole_e": [-0.64, 0.07], "species'_gain_of_bader_electrons_with_the_hole": 0.25, "correction_for_the_hole's_images_already_included_eV": 3.44}}, {"line": "Cl 2p3/2", "atom": "Cl5", "which_is": "Cl in Cl4Si2, bonded to Si", "atoms_like_it_with_itself": 2, "bond_lengths_ang": {"Si": [2.02]}, "height_over_the_clean_face's_outermost_heavy_atom_ang": 3.3, "binding_energy_eV": {"r²SCAN": 205.02, "HSE06": 204.95, "PBEsol": 205.01}, "shifts": [{"from": "free Si2Cl6's Cl bonded to Si", "eV": {"r²SCAN": -1.44, "HSE06": -1.51, "PBEsol": -1.41}, "initial-state_part_in_r²SCAN_eV": -0.15, "final-state_part_in_r²SCAN_eV": -1.29}], "in_r²SCAN": {"bader_charge_without_and_with_the_hole_e": [-0.72, 0.02], "species'_gain_of_bader_electrons_with_the_hole": 0.25, "range_of_the_like_atoms'_initial-state_shifts_from_this_one_eV": [0.0, 0.11], "correction_for_the_hole's_images_already_included_eV": 3.65}}, {"line": "Ga 2p3/2", "atom": "Ga6", "which_is": "surface Ga bonded to 3 N, and to Cl of the species", "atoms_like_it_with_itself": 3, "bond_lengths_ang": {"N": [1.82, 1.91, 1.94], "species Cl": [2.46]}, "height_over_the_clean_face's_outermost_heavy_atom_ang": -0.2, "binding_energy_eV": {"r²SCAN": 1122.02, "HSE06": 1121.99, "PBEsol": 1121.91}, "shifts": [{"from": "the substrate's own line", "eV": {"r²SCAN": 0.46, "HSE06": 0.48, "PBEsol": 0.42}, "initial-state_part_in_r²SCAN_eV": 0.42, "final-state_part_in_r²SCAN_eV": 0.04}], "in_r²SCAN": {"bader_charge_without_and_with_the_hole_e": [1.56, 1.85], "range_of_the_like_atoms'_initial-state_shifts_from_this_one_eV": [-0.6, 0.1], "correction_for_the_hole's_images_already_included_eV": 3.23}}, {"line": "Ga 2p3/2", "atom": "Ga7", "which_is": "surface Ga bonded to 3 N, and to Cl of the species", "atoms_like_it_with_itself": 2, "bond_lengths_ang": {"N": [1.88, 1.89, 1.99], "species Cl": [2.53]}, "height_over_the_clean_face's_outermost_heavy_atom_ang": -0.1, "binding_energy_eV": {"r²SCAN": 1122.81, "HSE06": 1122.86, "PBEsol": 1122.62}, "shifts": [{"from": "the substrate's own line", "eV": {"r²SCAN": 1.24, "HSE06": 1.34, "PBEsol": 1.13}, "initial-state_part_in_r²SCAN_eV": 1.2, "final-state_part_in_r²SCAN_eV": 0.04}], "in_r²SCAN": {"bader_charge_without_and_with_the_hole_e": [1.61, 1.84], "range_of_the_like_atoms'_initial-state_shifts_from_this_one_eV": [0.0, 0.06], "correction_for_the_hole's_images_already_included_eV": 3.22}}, {"line": "N 1s", "atom": "N8", "which_is": "surface N bonded to 3 Ga, and to Si of the species", "atoms_like_it_with_itself": 2, "bond_lengths_ang": {"Ga": [1.99, 2.01, 2.06], "species Si": [1.73]}, "height_over_the_clean_face's_outermost_heavy_atom_ang": 0.1, "binding_energy_eV": {"r²SCAN": 402.86, "HSE06": 402.9, "PBEsol": 403.05}, "shifts": [{"from": "the substrate's own line", "eV": {"r²SCAN": 1.08, "HSE06": 1.11, "PBEsol": 0.97}, "initial-state_part_in_r²SCAN_eV": 0.88, "final-state_part_in_r²SCAN_eV": 0.2}], "in_r²SCAN": {"bader_charge_without_and_with_the_hole_e": [-1.86, -1.5], "correction_for_the_hole's_images_already_included_eV": 3.31}}], "agreement_of_the_functionals": {"shifts_whose_sign_they_agree_on": 8, "shifts_whose_sign_they_disagree_on": 0, "their_mean_span": "0.13 eV, or 8% of the shifts' mean size"}, "clean_face's_top_atoms'_binding_energies_in_r²SCAN_eV": ["N bonded to 3 Ga, 0.0 Å deep: 400.98", "Ga bonded to 3 N, 0.3 Å deep: 1122.21", "Ga bonded to 4 N, 0.8 Å deep: 1121.22", "N bonded to 4 Ga, 0.9 Å deep: 402.21"], "structure": {"about": "In Å, with z along the outward normal. The atoms with lines are numbered, and the rest of the species and the slab's nearest atoms follow.", "cell_ang": [[10.845, 0.0, 0.0], [-4.937, 9.095, 0.0], [0.0, 0.0, 23.0]], "atoms": ["Si1 0.00 0.00 0.00", "Cl2 0.29 -3.13 0.06", "Cl3 -3.47 0.48 0.36", "Cl4 -6.45 -1.15 0.35", "Cl5 1.30 -0.32 1.51", "Ga6 -3.86 1.28 -1.94", "Ga7 1.46 -1.97 -1.86", "N8 0.54 -0.22 -1.63", "Si -2.10 -1.10 -0.02", "Cl -0.42 2.08 0.33", "Cl -2.67 -2.45 1.38", "N -2.21 -1.68 -1.64", "N -4.71 2.89 -1.82", "N 3.16 -1.68 -2.62", "N 0.39 -3.19 -2.82", "N -4.89 -0.19 -2.63", "N -2.06 1.32 -2.66", "Ga -1.14 -0.36 -2.72", "Ga 1.72 1.16 -2.60", "Ga -6.63 -0.30 -1.66", "Ga -1.21 -3.40 -1.84", "Ga -1.06 2.81 -1.94", "Ga 4.44 2.62 -2.57", "Ga -3.61 4.16 -2.64", "Ga -5.21 0.40 -4.49", "Ga -2.40 1.93 -4.55", "Ga -0.82 5.70 -2.55", "Ga 2.88 -1.12 -4.49", "N -1.94 4.40 -1.82", "Ga 0.09 -2.64 -4.61", "N 3.34 1.35 -1.75", "N 0.72 2.82 -2.67", "Ga -4.01 -1.89 -2.59", "N 1.92 0.57 -4.47", "N -0.84 -0.92 -4.51"]}, "run_times": ["the ground state of a slab in VASP, in PBEsol and then r²SCAN and then HSE06, with its answer to a field (104 atoms): 1,996 s on 16 vCPUs (AMD EPYC).", "a core hole of a slab in VASP, in PBEsol and then r²SCAN and then HSE06, 8 runs (104 atoms): 1,125 to 1,963 s each on 16 vCPUs (AMD EPYC, Intel Xeon)."]}